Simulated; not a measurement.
{"formula": "CuZn2AsO6", "space_group": "C2/c", "property": "orbital make-up of the electronic states", "method": {"name": "r²SCAN, with Löwdin's projections of the states", "program": "our DFT code", "known_error": "In our tests on 61 crystals, our DFT code and VASP agreed within 0.05 eV on a centre and 1 point on a share nine times in ten, but another choice of orbitals often changes a share by 10 to 60% of itself, and typically moves a centre by 0.1 eV, or by 0.3 for an early metal's d and 0.7 for a metal's p."}, "notes": ["Our DFT code projects the states on free atoms' orbitals, made orthogonal by Löwdin's method, and our own script averages over energy, so counts and shares are approximate.", "A shell's centre is the mean energy of the middle 80% of its filled states, over all its element's atoms, and its marks are the means around their 10% and 90% points. Its count includes its share of the bonds, so a formally empty shell has one too.", "What a shell has below the lowest energy that is counted, as in the 2s bands of N, O and F, is left out, so its count can be short.", "In our tests against measurement (in arXiv:1505.05245 and arXiv:2007.11150), r²SCAN put the d states of Zn and Cd 1.6 to 3.2 eV too high.", "Energies are from the valence-band top, and states are counted down to −12 eV, or −17 for Zn 3d and As 4s. A shell may have gaps between its marks, so its centre is a mean and needn't be a level. Weight in a distant band can pull a mark far out, and the centre too.", "The shares of the highest filled and the lowest empty state are means over any states that are degenerate with them. Those within 0.3 eV can differ, since a flatter band nearby can outweigh that state.", "The rest of the states lies in shells that aren't named, such as most elements' outer s, or in no orbital, as between the atoms. Most metals' empty p shells aren't projected on, so their neighbours' counts and shares take in part of that weight.", "The remaining notes are on the crystal's structure and ground state.", "The gap of an oxide of Zn, Cd, In or tetravalent Sn in r²SCAN is often half the real one."], "structure": {"cell": {"a": 9.384, "b": 8.365, "c": 5.327, "beta": 92.25}, "sites": [["Cu", "4e", 0, 0.0856, 0.25], ["Zn", "8f", 0.1814, 0.4002, 0.2879], ["As", "4e", 0, 0.7456, 0.25], ["O", "8f", 0.0942, 0.2402, 0.0693], ["O", "8f", 0.1113, 0.0844, 0.6441], ["O", "8f", 0.1281, 0.3919, 0.6427]], "relaxed_in": "r²SCAN", "starting_structure": "a calculated one from the Alexandria database"}, "values": {"filled_shells": {"Cu 3d": {"electrons_per_atom": 9.0, "centre_eV": -2.82, "lower_mark_eV": -5.4, "upper_mark_eV": -0.7}, "Zn 3d": {"electrons_per_atom": 9.9, "centre_eV": -4.82, "lower_mark_eV": -6.1, "upper_mark_eV": -2.7}, "As 4s": {"electrons_per_atom": 0.6, "centre_eV": -10.04, "lower_mark_eV": -10.3, "upper_mark_eV": -6.8}, "As 4p": {"electrons_per_atom": 1.1, "centre_eV": -6.14, "lower_mark_eV": -7.1, "upper_mark_eV": -3.1}, "O 2p": {"electrons_per_atom": 5.1, "centre_eV": -3.42, "lower_mark_eV": -6.9, "upper_mark_eV": -0.8}}, "shares_within_0.3_eV_of_the_valence_band_top_percent": {"O 2p": 57, "Cu 3d": 38, "Zn 3d": 2, "the rest": 3}, "shares_within_0.3_eV_of_the_conduction_band_bottom_percent": {"O 2p": 55, "Cu 3d": 38, "Zn 3d": 1, "As 4p": 1, "the rest": 5}, "shares_of_the_highest_filled_state_percent": {"O 2p": 57, "Cu 3d": 37, "Zn 3d": 3, "the rest": 3}, "shares_of_the_lowest_empty_state_percent": {"O 2p": 49, "Cu 3d": 39, "As 4p": 2, "Zn 3d": 1, "the rest": 8}}, "ground_state": {"method": "r²SCAN", "program": "our DFT code", "energy_above_hull_meV_per_atom": 49, "magnetic_order": "none"}, "run_times": {"this_property": ["Our DFT code, r²SCAN single point with density of states (20 atoms, 150 k-points, 891-point k-mesh for the density of states): 37 s on 16 vCPUs (AMD EPYC)."]}}